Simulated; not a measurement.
{"formula": "Fe(N2H5)2(SO4)2", "space_group": "P-1", "property": "magnetic ordering temperature, exchange couplings and magnons", "method": {"name": "r²SCAN+U+rVV10 (U = 2.5 eV on Fe) fit to collinear orders' energies, with a classical Monte Carlo", "program": "The DFT code and UppASD 6.0.2", "known_error": "On oxides and fluorides with a U it was mostly too low, and came within a quarter of the measured ordering temperature for 7 of 9 in our first test but only 1 of 11 in a second, where it gave 0.1 to 2 times the measured one, and it was far too high for a ferromagnetic iodide."}, "notes": ["The couplings are from the energies of collinear orders, with the relaxed crystal held. 14 runs were made, in cells of up to 50 atoms. The k-meshes have 24 to 36 points.", "They are fitted to E = −Σ J e·e over pairs of unit vectors, so a positive J favours parallel spins. There are 7 couplings, out to 9.1 Å, which take in those of longer bonds. The fit has no separate term for one bond within that reach. They have as many terms as there are energies, so nothing tests the fit.", "The magnons are from linear spin-wave theory without anisotropy.", "The Curie–Weiss temperature is much rougher than an ordering temperature, and can have the wrong sign where couplings compete.", "A coupling's neighbours are the number of such pairs that an atom of its first site has, on average.", "With the same couplings, quantum spins S would have mean-field and Curie–Weiss temperatures (S + 1)/S times as large as these classical ones.", "With a U the couplings and magnons may still be too strong. Classical spins order too low, which can hide that in the temperature.", "The remaining notes are on the crystal's structure and ground state.", "In our tests on oxides, the gap in r²SCAN with a U missed measured ones by 0.5 eV on average, and was about as often too wide as too narrow.", "r²SCAN+U+rVV10 can choose the wrong magnetic order, or give one to a crystal that really has none."], "caution": "Some of these results are doubtful; see the notes after them.", "structure": {"cell": {"a": 5.353, "b": 5.735, "c": 7.339, "alpha": 93.1, "beta": 105.19, "gamma": 99.14}, "sites": [["Fe", "1a", 0, 0, 0], ["N", "2i", 0.0661, 0.8288, 0.2617], ["N", "2i", 0.2573, 0.6737, 0.2873], ["H", "2i", 0.1053, 0.274, 0.7304], ["H", "2i", 0.1271, 0.9434, 0.3826], ["H", "2i", 0.2064, 0.5451, 0.1752], ["H", "2i", 0.2751, 0.5969, 0.4144], ["H", "2i", 0.4351, 0.7776, 0.2903], ["S", "2i", 0.3656, 0.7455, 0.7799], ["O", "2i", 0.178, 0.7244, 0.8984], ["O", "2i", 0.3052, 0.5267, 0.6477], ["O", "2i", 0.3411, 0.9534, 0.6708], ["O", "2i", 0.3618, 0.2338, 0.095]], "relaxed_in": "r²SCAN+U+rVV10 (U = 2.5 eV on Fe)", "starting_structure": "a measured one from the Crystallography Open Database"}, "values": {"neel_temperature_K": null, "mean_field_temperature_K": 10, "curie_weiss_temperature_K": -10, "model_keeps_the_order": true, "magnon_bandwidth_meV": 1.3, "fastest_magnon_speed_km_per_s": 1.0, "slowest_magnon_speed_km_per_s": 0.13, "mean_spins_with_what_they_induce_μB": {"Fe": 4.0}, "chief_couplings": [{"pair": "Fe–Fe", "distance_Å": 5.35, "neighbours": 2, "spins": "opposed", "J_meV": -1.27}, {"pair": "Fe–Fe", "distance_Å": 5.74, "neighbours": 2, "spins": "parallel", "J_meV": 0.0}, {"pair": "Fe–Fe", "distance_Å": 7.2, "neighbours": 2, "spins": "opposed", "J_meV": -0.01}, {"pair": "Fe–Fe", "distance_Å": 7.34, "neighbours": 2, "spins": "opposed", "J_meV": -0.03}, {"pair": "Fe–Fe", "distance_Å": 7.87, "neighbours": 2, "spins": "parallel", "J_meV": -0.01}, {"pair": "Fe–Fe", "distance_Å": 8.97, "neighbours": 2, "spins": "parallel", "J_meV": 0.0}, {"pair": "Fe–Fe", "distance_Å": 9.07, "neighbours": 2, "spins": "opposed", "J_meV": 0.0}]}, "ground_state": {"method": "r²SCAN+U+rVV10", "program": "dft", "energy_above_hull_meV_per_atom": 88, "magnetic_order": "antiferromagnetic"}, "notes_on_the_results": {"notes": ["All of one atom's couplings add up to: Fe +2.59 meV. In such a sum each counts as positive where it favours this order. In the model, parallel spins lie 2.6 meV per spin above this order, with the structure held.", "In the model this order is stable against every small turn, so no spiral, canting or other order lies lower.", "In a classical Monte Carlo (UppASD) it orders at 2.2 K, against 10 K in mean field. Its couplings of over a twentieth of the strongest join the spins only into chains. The Monte Carlo's figure then rests on what little holds the order together, and on the shape of the sample that was simulated, so it isn't given as a value. Whether and where the real crystal orders would also depend on quantum fluctuations and on the anisotropy, which is left out.", "The remaining notes are on the crystal's structure and ground state.", "One compound that might be among its lowest competing phases, Fe₇S₈ (from the Materials Project, space group P3_121, with 45 atoms in its primitive cell), went uncalculated, so the energy above the hull may be too low."]}, "run_times": {"this_property": ["r²SCAN+U+rVV10 single point, 14 runs (50 atoms, spin-polarised): from 13 s (24 k-points) to 37 s (36 k-points) on 16 vCPUs, summing to 4.3 min.", "UppASD, classical Heisenberg Monte Carlo temperature scan with the model's ground state and spin waves (2 spins and 14 couplings per cell, supercells of some thousands of spins): 15 s on 16 vCPUs (Intel Xeon).", "Together these used 73 vCPU-minutes."]}}